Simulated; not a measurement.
{"formula": "ZnTa2O6", "space_group": "Pbcn", "property": "relaxed structure and formation energy", "method": {"name": "r²SCAN", "program": "dft", "known_error": "On oxides and halides in our tests, it missed measured formation enthalpies by 0.07 eV per atom and volumes by 1% on average. Its competing phases and elements may have used one too. Put on one zero, their energies agreed within 0.13 meV per atom in nine of ten, but about one magnetic run in fifty ended in another state."}, "notes": ["A learned potential took the relaxation's first steps, and DFT finished it. No distortion of lower symmetry was looked for, except any that an order of spins or orbitals brings, so the crystal may be unstable against one.", "The values with spin–orbit coupling rest on a further run, with no atom moved. All the others leave it out.", "The hull is built from a list of measured and predicted phases of these elements, in the same method. Most of those were relaxed by a learned potential and then loosely by DFT, which in a few left the potential's cell as it was.", "In our tests the cohesive energies of 22 transition metals missed by 0.4 eV per atom on average, and a compound carries its elements' errors in proportion.", "A label such as Ta1 counts that element's sites, in the structure's order.", "The formation energy is relative to hcp Zn, bcc Ta and O₂ molecules.", "In a wide-gap oxide of Ti, V, Nb, Ta, Mo or W, the gap in r²SCAN is typically 0 to 15% below the measured edge of absorption, by our tests."], "values": {"formation_energy_eV_per_atom": -2.794, "energy_above_hull_meV_per_atom": 0, "cohesive_energy_eV_per_atom": 6.62, "band_gap_eV": 3.53, "gap_is_direct": false, "least_direct_gap_eV": 3.57, "density_g_per_cm3": 8.53, "volume_Å3_per_atom": 11.32, "magnetic_order": "none", "formation_energy_with_spin_orbit_eV_per_atom": -2.79, "band_gap_with_spin_orbit_eV": 3.44, "least_direct_gap_with_spin_orbit_eV": 3.5, "dimensions_of_bonding": 3, "is_polar": false, "nearest_neighbours_Å": {"Ta–O": 1.93, "Zn–O": 1.97}, "neighbours": {"Zn": "6 O (2 at 1.97, 2 at 2.12 and 2 at 2.35 Å) [ZnO₆ octahedron, uneven bonds, angles 75 to 109°]", "Ta1": "6 O (2 at 1.94, 2 at 1.96 and 2 at 2.08 Å) [TaO₆ octahedron, angles 76 to 100°]", "Ta2": "6 O (2 at 1.93, 2 at 1.99 and 2 at 2.05 Å) [TaO₆ octahedron, angles 81 to 104°]", "O1": "2 Ta at 1.96 and 2.08 Å and 1 Zn at 1.97 Å", "O2": "2 Ta at 1.94 and 2.05 Å and 1 Zn at 2.12 Å", "O3": "2 Ta at 1.93 and 1.99 Å (134° apart) and 1 Zn at 2.35 Å"}, "shortest_distances_of_other_pairs_Å": {"Ta–Ta": 3.17, "Zn–Ta": 3.23}, "lowest_mixture_of_other_formulas": [{"formula": "Ta2O5", "space_group": "C2/c", "share_of_atoms": 0.518, "formation_energy_eV_per_atom": -3.09, "structure_is_by_analogy": true}, {"formula": "Zn3Ta2O8", "space_group": "C2/c", "share_of_atoms": 0.481, "formation_energy_eV_per_atom": -2.438, "structure_is_from": "the Materials Project"}], "energy_above_that_mixture_meV_per_atom": -17}, "measured": ["Measured at an unlisted temperature: a = 4.702 Å, b = 17.094 Å and c = 5.070 Å (Waburg and Müller-Buschbaum, Zeitschrift für anorganische und allgemeine Chemie, 1984; COD 2002311). The relaxed volume is the same. In the measured cell, the relaxed fractional coordinates put every atom within 0.06 Å of its measured place.", "Measured: band gap 4.36 eV.", "Measured: volume 11.32 Å³/atom (diffraction)."], "structure": {"cell": {"a": 4.707, "b": 17.119, "c": 5.059}, "sites": [["Zn", "4c", 0, 0.1022, 0.25], ["Ta", "4c", 0, 0.444, 0.25], ["Ta", "4c", 0, 0.7802, 0.25], ["O", "8d", 0.2187, 0.4646, 0.5719], ["O", "8d", 0.2299, 0.1286, 0.5987], ["O", "8d", 0.239, 0.2106, 0.0738]], "relaxed_in": "r²SCAN", "before_relaxation": {"source": "a measured one from the Crystallography Open Database", "space_group": "Pbcn", "cell": {"a": 4.702, "b": 17.094, "c": 5.07}, "sites": [["Zn", "4c", 0, 0.1012, 0.25], ["Ta", "4c", 0, 0.4442, 0.25], ["Ta", "4c", 0, 0.7801, 0.25], ["O", "8d", 0.218, 0.466, 0.568], ["O", "8d", 0.237, 0.13, 0.598], ["O", "8d", 0.249, 0.21, 0.068]]}}, "notes_on_the_results": {"notes": ["Through its 6 O, Zn shares edges with 2 Ta, and corners with 8 Ta. Through its 6 O, Ta1 shares edges with 2 Ta, and corners with 6 Zn and 2 Ta (Ta–O–Ta 134°). Through its 6 O, Ta2 shares edges with 2 Zn, and corners with 2 Zn and 6 Ta (Ta–O–Ta 134°).", "Another structure of this formula, one built by analogy with a form of MgTa₂O₆, in space group P4_2/mnm, lies 7 meV per atom above the crystal.", "The relaxed crystal is itself among the listed phases, one from the Materials Project, and the Materials Project or the COD lists a sample in its space group.", "No moments survive from a start with parallel spins.", "The band gap is indirect, from a point near k = (0, 0, 0.15) to a point near k = (0, 0, 0.4). The least direct gap lies at a point near k = (0, 0, 0.21). Here k is in the reciprocal axes of the conventional cell."]}, "run_times": {"relaxation_and_ground_state": ["The learned potential PET-MAD, first guess at the structure, which DFT may not use (36 atoms): 10 s on 4 vCPUs (AMD EPYC).", "r²SCAN single point, 2 runs (36 atoms): 15 s (16 k-points) and 26 s (24 k-points, spin-polarised) on 4 vCPUs (AMD EPYC).", "r²SCAN single point (36 atoms, 112 k-points): 19 s on 16 vCPUs (Intel Xeon).", "r²SCAN relaxation (36 atoms, 24 k-points, 7 steps): 16 s on 16 vCPUs (Intel Xeon).", "r²SCAN single point with band energies, 2 runs (36 atoms, 24 k-points): 11 s (bands at 15 k-points) and 19 s (bands at 58 k-points) on 16 vCPUs (AMD EPYC).", "r²SCAN+SOC single point with band energies (36 atoms, 16 k-points, bands at 14 k-points): 26 s on 16 vCPUs (AMD EPYC).", "Together these used 28 vCPU-minutes."]}}